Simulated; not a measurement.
{"step": "SiCl2N(C(CH3)(NCH3))(CH3)* → Me-amd* + SiCl2*", "abbreviations": {"Me-amd": "N,N'-dimethylacetamidinate, C4H9N2"}, "face": "NiSi(111)", "about": "Part of a network of reactions for the thermal atomic layer deposition of NiSi on itself. The slab was cut from the crystal at rev-vdW-DF2's lattice (a = 5.156, b = 3.364, c = 5.600 Å), and is 8.2 Å thick, with its lowest 57% of atoms held and Ni and Si outermost. In rev-vdW-DF2 it had the lowest surface energy, by only 1 to 3%, of 39 endings of 9 low-index faces that aren't polar, each in its smallest cell, at chemical potentials midway between those of the film's equilibria with its two neighbouring solids. In rev-vdW-DF2's tests of this slab with Cl, CO and an adatom, a finer k-mesh than the energies' moved an energy of adsorption by up to 0.01 eV (0.8%), a wider cell (where the site was the same) by 0.009 eV (0.7%), and more held layers by 0.03 eV (2.3%), where the percentages are of those energies' mean size.", "method": "Plane-wave PAW DFT in our DFT code. rev-vdW-DF2 made the structures and vibrations, from starts that learned potentials proposed, and r²SCAN+rVV10, optB88-vdW and RPBE are single points on those structures. optB88-vdW is close kin to rev-vdW-DF2, so their agreement shows little, and RPBE has no dispersion, so it binds large fragments too weakly. A star marks what is adsorbed. Each fragment is alone in its cell on a clean face, where a film that grows is crowded and rough. Energies are electronic, with no zero-point energy unless they say so. The slab is Ni42Si48, with its lowest 51 atoms held, in a cell of 1.16 nm² by 25 Å, with a dipole correction. Its k-mesh is 2×2 shifted for structures and 3×3 shifted for energies, which are extrapolated from a Gaussian smearing of 0.2 eV. Each energy had a search for lower electronic states. rev-vdW-DF2's also tested for a magnet, and the other methods have spin only where it found one. Wavenumbers are with the slab held still, so by the reduced mass the stretch of a bond to one of its atoms is too low, by up to about half where that atom is much the lighter. Reactants and products are each at their lowest found, and apart, from runs that aren't among those timed here. Atoms count as bonded within 1.22 times the sum of their covalent radii plus 0.1 Å, and hollows of different stacking aren't told apart.", "search": "The learned potential PET-MAD began 18 scans and 40 guesses with the bonds half made, and refined the lowest, which it also tried at 24 other places. Another learned potential climbed from 32 copies of the lowest tops. DFT tried 3 of the lowest paths, and a lower one may exist. Moves between sites and conformers are taken to be faster than the step. One calculator jumped between all these structures, which is the likely cause of any warning on its trajectory's energy.", "known_errors": ["Against 15 barriers of small molecules on Ru, Rh, Ir and NiAl, derived from measurements (three are those of functionals that match molecular beams, one of them RPBE), the mean absolute error was 0.41 eV (46% of the mean size) in rev-vdW-DF2, 0.50 (55%) in r²SCAN+rVV10, 0.35 (39%) in optB88-vdW and 0.16 (18%) in RPBE. On average rev-vdW-DF2 put the 7 from the gas 0.56 eV (77%) too low, the 5 splittings on the surface 0.29 eV (31%) too low and the 3 recombinations 0.28 eV (22%) too high. In rev-vdW-DF2, 29 differences between them of over 0.2 eV (0.87 on average) were 58% off, and 86% had the right sign. So rev-vdW-DF2 missed our pass mark (0.2 eV and 25%, with differences under 50% off and 85% right in sign). RPBE met it. Trends between faces are barely tested. No measured case had a halogen, a precursor or a large ligand, or was on Mo or a silicide.", "A random 162 steps were searched again on PET-MAD alone, about three times as hard and from another seed. In rev-vdW-DF2 its top was over 0.1 eV lower (about 14% of a typical barrier) in 24, and that much higher in 11. Only 10 of the lower ones were converged saddles that lead to the products, and those were at most 0.5 eV lower.", "As a test of the program alone, VASP made r²SCAN+rVV10 single points on the same structures for 1099 steps of smaller fragments without spin. Its barriers differed from our DFT code's by a mean 0.004 eV (0.6% of their mean size), and by at most 0.03."], "outcome": "The top is a saddle that was converged on DFT's forces, with a negative curvature along its mode. DFT relaxations from its two sides gave the structures before and after it. Those could stop at 0.05 eV/Å, so either may be a shelf and no true minimum.", "top_above_the_reactants_eV": {"rev-vdW-DF2": 0.63, "r²SCAN+rVV10": 0.7, "optB88-vdW": 0.61, "RPBE": 0.51, "range": "0.19 eV, 31% of their mean size (0.09 eV without RPBE)"}, "reaction_energy_eV": {"rev-vdW-DF2": -0.17, "r²SCAN+rVV10": -0.22, "optB88-vdW": -0.19, "RPBE": -0.76, "range": "0.59 eV, 176% of their mean size (0.05 eV without RPBE)", "signs": "agree"}, "rates": {"about": "By transition-state theory, at kT/h over the highest in free energy of the top and the two sides, with no tunnelling, diffusion or count of equivalent paths. Where two fragments meet, a constant is per site, and is to be multiplied by both coverages. The adsorbate's atoms vibrate harmonically on a rigid slab, with imaginary modes and those under 50 cm⁻¹ raised to that, which understates the entropy of what is loosely bound.", "°C": [200, 300, 400], "forward": {"rev-vdW-DF2_zero_point_change_to_the_top_eV": -0.06, "rev-vdW-DF2_prefactor_over_the_top_at_300_°C_per_s": "3.5e+13", "log10_rate_constant_per_s": {"rev-vdW-DF2": [7.3, 8.5, 9.3], "r²SCAN+rVV10": [6.7, 7.9, 8.8], "optB88-vdW": [7.6, 8.7, 9.4], "RPBE": [8.6, 9.6, 10.2], "range": [1.9, 1.7, 1.4], "range_without_RPBE": [0.9, 0.8, 0.6]}}, "backward": {"rev-vdW-DF2_zero_point_change_to_the_top_eV": -0.07, "rev-vdW-DF2_prefactor_over_the_top_at_300_°C_per_s": "9.4e+11", "log10_rate_constant_per_s": {"rev-vdW-DF2": [4.2, 5.6, 6.5], "r²SCAN+rVV10": [3.0, 4.6, 5.7], "optB88-vdW": [4.1, 5.5, 6.5], "RPBE": [-0.8, 1.4, 3.0], "range": [5.0, 4.2, 3.5], "range_without_RPBE": [1.2, 1.0, 0.8]}}}, "in_rev-vdW-DF2": {"apart": {"SiCl2N(C(CH3)(NCH3))(CH3)*": "N to 1 Si (×2); C to 1 Si; Si to 1 Ni and 1 Si", "Me-amd*": "N to 1 Si (×2)", "SiCl2*": "Si to 2 Si"}, "along_the_path": {"before": {"eV_against_the_top_on_the_structures_mesh": -0.66, "parting_N11–Si16_Å": 1.93, "bonded": "N to 1 Si (×2); C to 1 Si; Si to 1 Ni and 1 Si"}, "top": {"eV_against_the_top_on_the_structures_mesh": 0.0, "parting_N11–Si16_Å": 3.1, "bonded": "N to 1 Si (×2); C to 1 Si; Si to 1 Ni and 1 Si"}, "after": {"eV_against_the_top_on_the_structures_mesh": -0.3, "parting_N11–Si16_Å": 3.82, "bonded": "N to 1 Si (×2); C to 1 Si; Si to 1 Ni and 1 Si"}}, "at_the_top": {"bonds_to_the_slab_Å": {"N5–Si(s)": [1.77], "C6–Si(s)": [2.02], "N11–Si(s)": [1.78], "Si16–Ni(s)": [2.14], "Si16–Si(s)": [2.86]}, "own_bonds_Å": {"C1–N5": 1.46, "N5–C6": 1.49, "C6–C7": 1.52, "C6–N11": 1.48, "N11–C12": 1.47, "Si16–Cl17": 2.08, "Si16–Cl18": 2.09}, "bader_charge_e": -1.72, "bader_charges_e": {"C1": 0.34, "N5": -1.38, "C6": 0.1, "C7": 0.03, "N11": -1.36, "C12": 0.33, "Si16": 1.57, "Cl17": -0.73, "Cl18": -0.73}, "work_function_eV": {"clean": 4.92, "with_it": 4.38}, "d_band_centre_of_the_bonded_atoms_when_clean_eV": -2.02, "largest_move_of_a_slab_atom_Å": 0.39, "wavenumbers_cm-1": "90i 34 50 79 98 122 127 140 143 166 193 221 234 255 274 301 315 351 376 380 453 493 523 609 615 757 810 1021 1025 1073 1075 1080 1096 1112 1157 1205 1354 1396 1402 1410 1417 1430 1434 1449 1454 2868 2874 2936 2959 2969 2996 3006 3012 3029", "structure_Å": "C1 0.00 0.00 2.27; H2 -1.10 0.02 2.20; H3 0.29 0.22 3.31; H4 0.33 -1.03 2.05; N5 0.64 0.91 1.34; C6 0.50 2.38 1.53; C7 -0.41 2.74 2.69; H8 0.01 2.45 3.66; H9 -1.39 2.25 2.56; H10 -0.60 3.82 2.69; N11 1.81 3.06 1.59; C12 2.00 4.15 2.55; H13 1.36 5.03 2.35; H14 1.82 3.81 3.58; H15 3.05 4.48 2.49; Si16 3.90 0.78 1.78; Cl17 3.29 -0.59 3.23; Cl18 5.24 1.98 2.82; Si(s) 1.25 0.35 -0.22; Si(s) -0.45 2.75 -0.22; Si(s) 2.64 3.20 0.02; Si(s) 4.81 -0.99 -0.27; Ni(s) 3.47 0.95 -0.31"}}, "run_times": ["a search for a fragment's poses with the learned potential PET-MAD (108 atoms): 724 s on 16 vCPUs (AMD EPYC).", "a search for a step's saddles with the learned potential PET-MAD (108 atoms): 2,872 s on 16 vCPUs (Intel Xeon).", "rev-vdW-DF2 search for a saddle and its ends in our DFT code, with the learned potential PET-MAD choosing the steps (108 atoms): 1,096 s on 16 vCPUs (AMD EPYC).", "rev-vdW-DF2 relaxation of a slab in our DFT code (90 atoms): 40 s on 16 vCPUs (AMD EPYC).", "rev-vdW-DF2 single point on a slab in our DFT code, with a search for lower electronic states, 3 runs (90 to 108 atoms): 27 to 678 s each on 16 vCPUs (AMD EPYC, Intel Xeon).", "r²SCAN+rVV10 single point on a slab in our DFT code, with a search for lower electronic states, 2 runs (90 to 108 atoms): 126 to 234 s each on 16 vCPUs (AMD EPYC).", "optB88-vdW single point on a slab in our DFT code, with a search for lower electronic states, 2 runs (90 to 108 atoms): 44 to 139 s each on 16 vCPUs (AMD EPYC, Intel Xeon).", "RPBE single point on a slab in our DFT code, with a search for lower electronic states, 2 runs (90 to 108 atoms): 29 to 72 s each on 16 vCPUs (AMD EPYC, Intel Xeon).", "searches for saddles and their ends with a learned potential, and not DFT (108 atoms): 24 s on one shared H100.", "rev-vdW-DF2 force constants of an adsorbate by finite differences in our DFT code, 3 runs (108 atoms): 525 to 1,170 s each on 16 vCPUs (AMD EPYC, Intel Xeon)."]}